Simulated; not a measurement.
{"formula": "SrPd5Sb2", "space_group": "Immm", "property": "plasma frequency and Fermi velocity", "method": {"name": "r²SCAN", "program": "The DFT code and BoltzTraP2 26.3.1", "known_error": "In our tests on 28 metals, its plasma frequencies missed the measured ones by 13% in the median and were mostly too high, most of all in the magnets Fe and FeSn, at 1.7 and 2.6 times the measured."}, "notes": ["BoltzTraP2 interpolated the bands from 5541 irreducible k-points. The sums over the Fermi surface are at 300 K, without spin–orbit coupling. The plasma frequency is Drude's, unscreened. All electrons are taken to have one mean free path λ, which isn't calculated. Correlations that make electrons heavier are left out."], "structure": {"cell": {"a": 4.182, "b": 7.343, "c": 10.516}, "sites": [["Sr", "2a", 0, 0, 0], ["Pd", "2d", 0.5, 0, 0.5], ["Pd", "8l", 0, 0.1885, 0.3611], ["Sb", "4j", 0.5, 0, 0.2548]], "relaxed_in": "r²SCAN", "starting_structure": "a calculated one from the Alexandria database"}, "values": {"plasma_frequency_eV": 3.52, "rms_fermi_velocity_1e5_m_per_s": 4.2, "resistivity_times_mean_free_path_1e-16_ohm_m2": 18.2, "lowest_plasma_frequency_eV": 3.25, "highest_plasma_frequency_eV": 3.84, "resistivity_times_mean_free_path_along_best_axis_1e-16_ohm_m2": 15.0, "resistivity_times_mean_free_path_along_worst_axis_1e-16_ohm_m2": 22.7}, "ground_state": {"method": "r²SCAN", "program": "dft", "energy_above_hull_meV_per_atom": 67, "magnetic_order": "none"}, "notes_on_the_results": {"notes": ["The plasma frequency is 3.84 eV along a, 3.43 along b and 3.25 along c, with a root mean square of 3.52. On their own k-mesh, these sums have 0.54 states per eV and atom at the Fermi level.", "The resistivity times λ is 15.0 × 10⁻¹⁶ Ω m² along a, 18.5 along b and 22.7 along c, with a harmonic mean of 18.2."]}, "run_times": {"this_property": ["r²SCAN single point with band energies (8 atoms, 288 k-points, bands at 98 k-points): 23 s on 4 vCPUs (AMD EPYC).", "r²SCAN single point with band energies, 13 runs (8 atoms, 288 k-points): from 16 s (bands at 320 k-points) to 28 s (bands at 1,108 k-points) on 16 vCPUs (AMD EPYC), summing to 5.0 min.", "BoltzTraP2, band interpolation and Boltzmann transport, 4 runs (8 atoms, 6 bands): from 4 s (98 irreducible k-points) to 24 s (1,976 irreducible k-points) on 4 vCPUs (AMD EPYC), summing to 39 s.", "BoltzTraP2, band interpolation and Boltzmann transport (8 atoms, 6 bands, 5,541 irreducible k-points): 1.8 min on 32 vCPUs (AMD EPYC).", "Together these used 2.4 vCPU-hours."]}}